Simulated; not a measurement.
{"formula": "Cu3Ta7O19", "space_group": "P6_3/m", "property": "point defect", "of": {"defect": "Cu vacancy"}, "method": {"name": "r²SCAN supercell at one k-point, searched from several starting structures in PBEsol, corrected for its size, and set against HSE06's band edges", "program": "VASP 6.6.1, with our DFT code for the band edges and the permittivity, and pydefect 0.10.1 for the correction", "known_error": "This sort of defect wasn't checked systematically, but donors' levels deeper than 0.1 eV were 0.4 eV from measured ones on average, and anion vacancies' 0.6 eV; formation energies were 0.5 eV off for Schottky and Frenkel pairs, nearly all in halides, and a like calculation of neutral oxygen vacancies was 0.8 eV off."}, "notes": ["The band edges are HSE06's, by our DFT code, 2.4 eV apart. Aligned by the mean electrostatic potential, HSE06's valence-band top lies 0.78 eV below r²SCAN's, and its conduction-band bottom 0.23 eV above r²SCAN's, whose gap is 1.40 eV with the supercell's settings. These values leave out spin–orbit coupling, which narrows the ground state's gap by 0.04 eV. Unless it is said below, a deep level stays put while those edges move, so its depth changes by that edge's shift.", "The remaining notes are on the crystal's structure and ground state.", "r²SCAN binds monovalent Cu in oxides too weakly against divalent Cu and the metal, by about 0.1 eV for each Cu atom in our test against measurement. So it makes Cu₂O unstable against CuO and Cu, though the real one is stable.", "r²SCAN puts Cu's and Ag's filled d levels too high, so such a compound's gap is typically 0.8 to 1.5 eV too narrow, and can close."], "caution": "Some of these results are doubtful; see the notes after them.", "structure": {"cell": {"a": 6.229, "c": 20.213}, "sites": [["Cu", "6g", 0.5, 0, 0], ["Ta", "2b", 0, 0, 0], ["Ta", "12i", 0.0295, 0.3354, 0.1566], ["O", "4e", 0, 0, 0.1623], ["O", "4f", "1/3", "2/3", 0.1376], ["O", "6h", 0.0749, 0.362, 0.25], ["O", "12i", 0.029, 0.2773, 0.0563], ["O", "12i", 0.0855, 0.4196, 0.6543]], "relaxed_in": "r²SCAN", "starting_structure": "a calculated one from the Materials Project"}, "values": {"stable_charges": null, "transition_levels": null, "formation_energy_with_fermi_level_at_valence_band_top_eV": null, "formation_energy_with_fermi_level_in_mid_gap_eV": null}, "ground_state": {"method": "r²SCAN", "program": "our DFT code", "energy_above_hull_meV_per_atom": 20, "magnetic_order": "none"}, "notes_on_the_results": {"notes": ["Charges from +1 to −1 were calculated, in a supercell of 174 atoms whose images lie 10.8 Å apart. There, at one mean-value k-point, away from Γ, VASP relaxed six defect structures with PBEsol, and then, with r²SCAN, the best at each charge that the defect held. A relaxation stops, often at its first step in the second functional, once it is predicted to gain under 4 meV more in the first or 8 meV in the second, and that gain is counted. One that runs out of steps may have up to 50 meV left. The size correction (after Kumagai and Oba) uses a static permittivity taken as 34 to 97 by axis. In our DFT code's perturbation theory with r²SCAN a polar vibration is too near zero in frequency to fix the permittivity, and that vibration is taken as real and very soft.", "The defect's levels aren't settled, since at a charge of +1 a run didn't finish or didn't settle.", "The study goes on without counting those runs of the defect, so none of the numbers below is settled. That leaves no calculated state at a charge of +1, though one there may be stable. It may lie far lower, so any formation energy below may be far too high, and any charge beyond those that were calculated is a guess. As the Fermi level rises through the gap, the defect's charge goes from 0 to −1. (0/−1) lies 0.37 eV above the valence-band top and 2.04 eV below the conduction-band bottom: its hole traps itself on a single Cu (one with 2 O neighbours). That comes from the closed shell's own orbital, counted from the band edge, which avoids the self-interaction that spreads such a carrier. This level moves with that edge, so HSE06's shift is no part of its depth.", "At a charge of −1, its 2 nearest O (at first 1.87 Å away) move about 0.1 Å outwards. At a charge of 0 the defect has the trapped hole. 53% of its orbital is on one Cu, with 18% in all on two more Cu nearby. The first Cu's 2 bonds to O, of 1.88 Å, shorten by 0.01 Å. Farther out, two Cu at 2.98 to 3.02 Å move most, by 0.10 Å.", "Formation energy, not settled: −0.48 eV with the Fermi level in mid-gap (0.35 eV at the valence-band top and −1.69 eV at the conduction-band bottom), under the conditions of growth that favour the defect most, with a chemical potential, counted from the element at 0 K, of 0.00 eV for Cu, in equilibrium with solid CuO from the Materials Project and solid Ta₂O₅ (structure by analogy). Where the energy is below zero, the defect would form until it had moved the Fermi level. These energies put the crystal 20 meV per atom above its competing phases of other formulas, which is within the functional's error, so it is taken as level with them, which narrows the chemical potentials' range or fixes them.", "At a charge of 0 the defect can capture an electron from the conduction-band bottom, which frees 2.04 eV. Its luminescence isn't settled, since its levels aren't, so these numbers are only for information. The atoms then move, by 1.8 amu^½ Å in mass-weighted distance, and give 0.36 eV to phonons, so the emission peaks at 1.68 eV. Of that relaxation, 0.16 eV is the correction for the cell's size, mostly for the ions' polarisation beyond it. The motion and its forces are only those within the cell. By the forces that set off that motion, the phonons' mean energy is 79 meV, and so the Huang–Rhys factor is 4.6. That makes the band 0.40 eV wide at half its height in the cold, and 0.42 eV at 300 K. The two states' parabolas cross 2.0 eV up, which is the classical barrier to capture without light. Any error in HSE06's gap passes into these energies."]}, "run_times": {"this_property": ["Our DFT code, r²SCAN single point (58 atoms, 32 k-points): 16 s on 16 vCPUs (AMD EPYC).", "Our DFT code, HSE06 single point (58 atoms, 16 k-points): 2.2 min on 16 vCPUs (AMD EPYC).", "Our DFT code, r²SCAN single point with band energies (58 atoms, 50 k-points, bands at 4 k-points): 15 s on 16 vCPUs (AMD EPYC).", "Our DFT code, r²SCAN DFPT Γ-point phonons, permittivity and Born charges with their ground state (58 atoms, 50 k-points, further k-points of its own for the field's response): 13 min on 16 vCPUs (AMD EPYC).", "Our DFT code, r²SCAN DFPT Γ-point phonons with their ground state (58 atoms, 147 k-points): 24 min on 16 vCPUs (AMD EPYC).", "pydefect, finite-size charge corrections, 11 runs: 3 to 6 s each on 4 vCPUs, summing to 48 s.", "Its runs, timed or not, include those on the perfect crystal, and any on an element, but not those behind its hull of competing phases."]}}